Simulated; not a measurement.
{"formula": "RhP3O9", "space_group": "P-1", "property": "electric field gradients and quadrupole couplings", "method": {"name": "r²SCAN", "program": "dft", "known_error": "In our tests on 74 crystals, 83 quadrupole couplings of various elements lay typically 10% from the measured ones, and within 25% four times in five, though small ones can be far off."}, "notes": ["The gradients are for atoms at rest. Vzz is the tensor's principal value of largest size. A coupling is the size of eQVzz/h, for the isotope's tabulated quadrupole moment Q (Stone, IAEA, INDC(NDS)-0833, 2021). A site's number counts its element's sites in the structure's order.", "The remaining notes are on the crystal's structure and ground state.", "In our tests on compounds of Rh, Ir, Pd, Pt or Au with oxygen or a halogen, the gap in r²SCAN was typically 30 to 50% narrower than HSE06's, which may itself be too wide."], "structure": {"cell": {"a": 4.998, "b": 7.057, "c": 10.336, "alpha": 98.31, "beta": 92.12, "gamma": 92.09}, "sites": [["Rh", "1a", 0, 0, 0], ["Rh", "1g", 0, 0.5, 0.5], ["P", "2i", 0.2358, 0.3063, 0.2311], ["P", "2i", 0.4762, 0.047, 0.8203], ["P", "2i", 0.4998, 0.3377, 0.6419], ["O", "2i", 0.0843, 0.2941, 0.352], ["O", "2i", 0.0901, 0.2646, 0.1006], ["O", "2i", 0.186, 0.0776, 0.8435], ["O", "2i", 0.2034, 0.3573, 0.6262], ["O", "2i", 0.3296, 0.8811, 0.068], ["O", "2i", 0.337, 0.6582, 0.4763], ["O", "2i", 0.3807, 0.5115, 0.2372], ["O", "2i", 0.452, 0.8583, 0.3055], ["O", "2i", 0.4858, 0.1716, 0.2333]], "relaxed_in": "r²SCAN", "starting_structure": "a guess, made by putting other elements into another crystal's structure, and relaxing or resizing it with learned potentials"}, "values": {"sites": {"Rh1": {"Vzz_1e21_V_per_m2": 1.82, "asymmetry": 0.67}, "Rh2": {"Vzz_1e21_V_per_m2": 2.18, "asymmetry": 0.42}, "P1": {"Vzz_1e21_V_per_m2": -7.41, "asymmetry": 0.55}, "P2": {"Vzz_1e21_V_per_m2": -6.5, "asymmetry": 0.49}, "P3": {"Vzz_1e21_V_per_m2": -6.27, "asymmetry": 0.64}, "O1": {"Vzz_1e21_V_per_m2": 11.0, "asymmetry": 0.56, "Vzz_axis": "at 22° to its shortest bond (to P)", "isotope": "17O", "quadrupole_coupling_size_MHz": 6.8, "highest_NQR_line_MHz": 1.93}, "O2": {"Vzz_1e21_V_per_m2": 10.4, "asymmetry": 0.7, "Vzz_axis": "at 24° to its shortest bond (to P)", "isotope": "17O", "quadrupole_coupling_size_MHz": 6.46, "highest_NQR_line_MHz": 1.8}, "O3": {"Vzz_1e21_V_per_m2": 9.99, "asymmetry": 0.61, "Vzz_axis": "at 23° to its shortest bond (to P)", "isotope": "17O", "quadrupole_coupling_size_MHz": 6.18, "highest_NQR_line_MHz": 1.74}, "O4": {"Vzz_1e21_V_per_m2": 10.7, "asymmetry": 0.49, "Vzz_axis": "at 20° to its shortest bond (to P)", "isotope": "17O", "quadrupole_coupling_size_MHz": 6.61, "highest_NQR_line_MHz": 1.9}, "O5": {"Vzz_1e21_V_per_m2": 10.9, "asymmetry": 0.53, "Vzz_axis": "at 21° to its shortest bond (to P)", "isotope": "17O", "quadrupole_coupling_size_MHz": 6.76, "highest_NQR_line_MHz": 1.93}, "O6": {"Vzz_1e21_V_per_m2": 11.0, "asymmetry": 0.53, "Vzz_axis": "at 21° to its shortest bond (to P)", "isotope": "17O", "quadrupole_coupling_size_MHz": 6.81, "highest_NQR_line_MHz": 1.94}, "O7": {"Vzz_1e21_V_per_m2": 13.6, "asymmetry": 0.41, "Vzz_axis": "at 24° to its shortest bond (to P)", "isotope": "17O", "quadrupole_coupling_size_MHz": 8.44, "highest_NQR_line_MHz": 2.46}, "O8": {"Vzz_1e21_V_per_m2": 14.2, "asymmetry": 0.4, "Vzz_axis": "at 21° to its shortest bond (to P)", "isotope": "17O", "quadrupole_coupling_size_MHz": 8.78, "highest_NQR_line_MHz": 2.56}, "O9": {"Vzz_1e21_V_per_m2": 13.8, "asymmetry": 0.44, "Vzz_axis": "at 23° to its shortest bond (to P)", "isotope": "17O", "quadrupole_coupling_size_MHz": 8.52, "highest_NQR_line_MHz": 2.47}}}, "ground_state": {"method": "r²SCAN", "program": "dft", "energy_above_hull_meV_per_atom": 0, "magnetic_order": "none"}, "notes_on_the_results": {"notes": ["By Löwdin's projections, O7's p orbital along the axis of Vzz holds 1.47 electrons, and the two across it 1.80 each on average; O8's p orbital along the axis of Vzz holds 1.47 electrons, and the two across it 1.81 each on average; O9's p orbital along the axis of Vzz holds 1.48 electrons, and the two across it 1.80 each on average. These counts move charge from anions to cations, so they compare only between sites with like neighbours, and to about 0.03 electron. In our tests such counts followed large changes of a gradient, but not always those of about 10%."]}, "run_times": {"this_property": ["r²SCAN single point with electric field gradients (26 atoms, 120 k-points): 14 s on 16 vCPUs (AMD EPYC).", "r²SCAN single point (26 atoms, 120 k-points): 26 s on 16 vCPUs (AMD EPYC).", "Together these used 11 vCPU-minutes."]}}